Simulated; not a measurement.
{"formula": "Cu4SiP8", "space_group": "I4_1/a", "property": "Seebeck coefficient against doping and temperature", "of": {"carriers": "electrons"}, "method": {"name": "Boltzmann equation at a constant relaxation time, on HSE06's bands with spin–orbit coupling, as our own script fitted them to its levels and r²SCAN's", "program": "The DFT code and BoltzTraP2 26.3.1", "known_error": "In our only tests with gaps over 1 eV in r²SCAN, on three oxides and TiCoSb, whose gaps reach 2.2 eV, it fell short of all 14 measured coefficients, typically by a third. Our checks add no k-points between the lines that a note describes, so a value can occasionally be off by several times what they show, above all where many bands cross near an edge, as in a supercell."}, "notes": ["Each mass is that of one parabolic band with as many electrons and the same conductivity or Seebeck coefficient.", "The values without an axis are for grains of all orientations side by side.", "While one sign of carrier conducts, the coefficient depends on how the relaxation time changes with energy, and not on its length. The second set of values has scattering in proportion to the density of states, which in doped crystals missed measurements by more, nearly always falling short, and sometimes had the wrong sign.", "The highest power factor is sought among the dopings of 10¹⁷ to 10²¹ per cm³ that give the coefficient the carriers' own sign, and leave the Fermi level within 0.5 eV of the gap.", "Doping only moves the Fermi level in the static crystal's bands, which is crude at 10²¹ per cm³. Phonon drag and polarons are left out, and whether the crystal can be so doped or so heated isn't calculated.", "The remaining notes are on the crystal's structure and ground state.", "The gap in r²SCAN is typically 20 to 30% too narrow, by our tests."], "values": {"net_doping_per_cm3": [1e+18, 1e+19, 1e+20, 1e+21], "seebeck_coefficient_microvolt_per_K": {"300 K": [-532, -344, -190, -61], "600 K": [-668, -470, -279, -110], "900 K": [-724, -526, -330, -146]}, "seebeck_coefficient_with_scattering_by_density_of_states_microvolt_per_K": {"300 K": [-381, -192, -61, -16], "600 K": [-534, -338, -160, -43], "900 K": [-618, -420, -230, -73]}, "seebeck_coefficient_by_axis_microvolt_per_K": {"a": {"300 K": [-540, -351, -193, -56], "600 K": [-667, -470, -278, -106], "900 K": [-723, -525, -328, -144]}, "c": {"300 K": [-519, -331, -183, -70], "600 K": [-668, -471, -282, -116], "900 K": [-727, -529, -333, -148]}}, "conductivity_over_relaxation_time_1e18_per_ohm_m_s": {"300 K": [0.067, 0.66, 5.9, 45], "600 K": [0.05, 0.5, 4.8, 38], "900 K": [0.038, 0.38, 3.7, 31]}, "conductivity_over_relaxation_time_by_axis_1e18_per_ohm_m_s": {"a": {"300 K": [0.065, 0.64, 5.9, 44], "600 K": [0.049, 0.49, 4.7, 37], "900 K": [0.038, 0.38, 3.7, 30]}, "c": {"300 K": [0.073, 0.71, 6.0, 46], "600 K": [0.052, 0.51, 4.9, 40], "900 K": [0.04, 0.4, 3.9, 33]}}, "undoped_seebeck_coefficient_microvolt_per_K": {"900 K": -209}, "undoped_seebeck_coefficient_with_scattering_by_density_of_states_microvolt_per_K": {"900 K": -385}, "undoped_seebeck_coefficient_by_axis_microvolt_per_K": {"a": {"900 K": -167}, "c": {"900 K": -295}}, "undoped_conductivity_over_relaxation_time_1e18_per_ohm_m_s": {"900 K": 0.00012}, "undoped_conductivity_over_relaxation_time_by_axis_1e18_per_ohm_m_s": {"a": {"900 K": 0.00012}, "c": {"900 K": 0.00011}}, "undoped_carriers_of_each_sign_per_cm3": {"900 K": 1800000000000000.0}, "fermi_level_above_the_conduction_band_bottom_eV": {"300 K": [-0.07, -0.01, 0.06, 0.19], "600 K": [-0.24, -0.12, 0.0, 0.17], "900 K": [-0.44, -0.27, -0.08, 0.13]}, "conductivity_mass_in_electron_masses": {"300 K": [0.42, 0.43, 0.47, 0.63], "600 K": [0.56, 0.57, 0.59, 0.75], "900 K": [0.73, 0.74, 0.75, 0.92]}, "seebeck_mass_in_electron_masses": {"300 K": [1.4, 1.4, 1.9, 2.1], "600 K": [1.9, 1.9, 2.0, 2.0], "900 K": [2.0, 2.0, 2.0, 2.0]}, "highest_power_factor_over_relaxation_time_1e10_W_per_m_K2_s": {"300 K": 25, "600 K": 53, "900 K": 68}, "doping_at_that_power_factor_per_cm3": {"300 K": 3e+20, "600 K": 4e+20, "900 K": 7e+20}, "seebeck_coefficient_at_that_power_factor_microvolt_per_K": {"300 K": -128, "600 K": -165, "900 K": -178}, "gap_of_these_bands_eV": 1.91}, "structure": {"origin_choice": 2, "cell": {"a": 12.182, "c": 5.7}, "sites": [["Cu", "16f", 0.0121, 0.0481, 0.6893], ["Si", "4a", 0, 0.25, 0.125], ["P", "16f", 0.0886, 0.1356, 0.3715], ["P", "16f", 0.1536, 0.4776, 0.1041]], "relaxed_in": "r²SCAN", "starting_structure": "a calculated one from the Materials Project"}, "ground_state": {"method": "r²SCAN", "program": "dft", "energy_above_hull_meV_per_atom": 8, "magnetic_order": "none"}, "notes_on_the_results": {"notes": ["The bands are r²SCAN's, corrected by a fit to HSE06's own levels at 36 k-points. Near the edges the fit misses a point that is left out of it by about 6 meV, on average.", "The bands have a gap of 1.91 eV, against a gap of 1.41 eV in r²SCAN with spin–orbit coupling.", "Within 0.3 eV of their bottom, the conduction bands have minima at a point near k = (0.01, 0, 0.37) (2 valleys), at a point near k = (0.06, 0.54, 0.07) (8 valleys, 0.06 eV higher) and at a point near k = (0.08, 0.53, 0) (4 valleys, 0.13 eV higher). Here k is in the reciprocal axes of the conventional cell. Valleys with a barrier of under 15 meV between them count as one. Where two bands cross, the interpolation can make the crossing look like a valley.", "The sums count the calculated bands' states within 1.2 eV of the band edges, with BoltzTraP2's limit on the Fermi function's argument (fd._FD_XMAX) set to 60. For the second set, our script finds the mean squared velocity at each energy in bins of 0.005 meV, on up to eight randomly shifted k-meshes.", "BoltzTraP2 interpolated the bands from 588 k-points that symmetry leaves distinct, and misses further points near the edges by about 2 meV. The crystal's lattice planes lie up to 8.6 Å apart, so each k-point near a band edge was put on a line of 12 across the zone, at right angles to those planes. As a check, the sums were repeated with lines of half as many, with other random shifts. That changes the given tables of Seebeck coefficients and conductivities by 1% or less, with a coefficient's size taken as at least 86 μV/K and at most 500.", "The undoped values hang on the gap, and the coefficient above all on the assumption that electrons and holes have the same relaxation time. At 900 K they hold only for a perfect crystal, since a real one's defects can outnumber so few carriers. At 300 and 600 K so few carriers cross the gap that they aren't given."]}, "run_times": {"this_property": ["r²SCAN+SOC single point with band energies, 10 runs (26 atoms, 24 k-points): from 19 s (bands at 6 k-points) to 65 s (bands at 51 k-points) on 16 vCPUs, summing to 8.8 min.", "Gaussian-process model of a hybrid's correction to the bands, 3 runs: 2 to 3 s each on 4 vCPUs (AMD EPYC), summing to 7 s.", "HSE06+SOC single point with band energies, 5 runs (26 atoms, 3×3×3 k-mesh, bands at 6 k-points, light settings): 3.6 to 4.2 min each on 16 vCPUs (AMD EPYC), summing to 20 min.", "r²SCAN+SOC single point with band energies, 4 runs (26 atoms, 24 k-points): from 2.7 min to 4.4 min (both of those: bands at 61 k-points) on 16 vCPUs (Intel Xeon), summing to 13 min.", "BoltzTraP2, band interpolation and Boltzmann transport, 2 runs (26 atoms, 16 bands): 20 s (588 irreducible k-points) and 28 s (525 irreducible k-points) on 4 vCPUs (AMD EPYC).", "BoltzTraP2, band interpolation and search for valleys (26 atoms, 16 bands, 351 irreducible k-points): 4 s on 4 vCPUs (AMD EPYC).", "Together these used 11 vCPU-hours."]}}